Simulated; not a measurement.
{"material": "amorphous Al₂O₃", "defect": "Yb in place of Al", "method": "These results are calculated by density functional theory, in the hybrid HSE06 unless a key names another functional. The film is modelled by 6 periodic cells, with no surface, which were chosen from 8 for a low energy and a wide gap. First the learned potential PET-MAD-S 1.6 quenched them from the melt at about 60 K/ps, with springs to keep hot anions from pairing. r²SCAN then aged each by keeping whichever of over 100 local disturbances lowered it, and r²SCAN+rVV10 relaxed it to zero stress. Plain r²SCAN then relaxed its atoms once more. Each site is a random Al atom of a cell. The film only relaxes about the defect, and isn't melted or annealed with it, so an impurity that was there during growth may be bonded otherwise. Our plane-wave PAW DFT code relaxed each charge at fixed volume and spin, first in r²SCAN (500 eV) from distorted starts and from the neighbouring charges' structures, and then in HSE06 (450 eV) from the best of those, at the k-point (¼, ¼, ¼), with Γ too for the band edges. Spin–orbit coupling and zero-point motion are left out. Charged cells have Kumagai and Oba's correction, and vertical levels that of Gake et al., both in our own code, with the film's dielectric constants from perturbation theory in r²SCAN, at Γ in one to three of its cells.", "known_error": "In our tests, mostly on vacancies, H and main-group guests in oxides and nitrides, a site's thermodynamic level in HSE06 moved by 0.05 eV in VASP at the same structures (root mean square), by 0.2 in a cell four times as large, and by 0.2 with 60% more starts, which moved a mean of six sites by 0.1. Most hardly moved, and a few by 1 eV or more. Those starts moved HSE06's vertical levels by 0.4 eV, and formation energies in both HSE06 and r²SCAN by 0.2, apart from two sites in Si₃N₄. Where we compared them, HSE06's gaps of such cells lay from about 1.5 eV under measured ones (SiO₂ and AlN) to about 1 over (Nb₂O₅), so whether a level near an edge is in a real film's gap isn't settled.", "check_against_measurements": "In HSE06, eleven vertical levels in amorphous oxides were 0.9 eV from measured absorption, photoemission and detrapping energies (root mean square), which misses our bar of 0.6, though an absorption also has the attraction that these leave out. The error in a change was 1.2 eV, against 2.1 for predicting none. HSE06's thermodynamic levels in two silicate glasses failed against redox potentials in melts: under 80% of pairs were in order, and changes were worse than predicting none. A melt compensates each charge and these cells don't, and the errors follow the defect's charge, by about 1 eV for each unit.", "warnings": ["Where a relaxed state has an unpaired hole on the film's anions, its spin was only tried parallel to the 4f shell's."], "definitions": "A level is the Fermi level at which two relaxed charges are equal in energy, whatever barrier lies between them. A vertical level keeps the atoms of its first charge, and has no attraction between electron and hole. Each method's edges are its own highest filled and lowest empty levels of the same cell with nothing added. They can be tail states, and they and the film's own traps can lie on the miscoordinated atoms that a fast quench leaves. U is the level at which a charge gains an electron less that at which it loses one. It is given only at sites where every carrier is on or beside the defect, and the spin on the Yb changes in both steps with no bond between anions made or broken, so its mean needn't be the difference of the mean levels. A carrier counts as spread if under about half of it lies in a sphere of 15 atoms' volume. So small a cell can't hold a shallow, hydrogen-like state. A state with no unpaired electron is spin-restricted. Each method has its own state of each charge, which is the lowest that it found, except that one with a spread carrier has to be 0.7 eV lower to count, and one with a carrier trapped elsewhere 0.5 eV. Charges that weren't tried can be lower, as the film itself can trap further carriers. A bond is any contact within 0.45 Å of the covalent radii's sum that no third atom bridges at over 80°. Formation energies have the Fermi level at the method's own valence edge, and exchange atoms with fcc Yb and fcc Al. They leave out what the glass itself gained, where undoing the defect shows a gain. If the Yb held all the change, its formal valence would be the charge plus 3. An atom's spin or share is that in its Voronoi cell.", "charges_tried": ["+1", "0", "−1"], "site": "6 of 6", "place_angstrom": [3.95, 3.55, 1.84], "bonds_of_the_Al_that_was_there_in_r2scan": "O at 1.73, O at 1.75, O at 1.77, O at 1.87 Å", "the_host_cells_atoms_by_number_of_bonds_in_r2scan": {"Al": {"4": 23, "5": 18, "6": 3}, "O": {"2": 2, "3": 60, "4": 4}}, "structure_before_relaxing_made_from_the_r2scan_host": {"lattice_angstrom": [[10.379, -0.126, -0.168], [-0.122, 10.994, 0.298], [-0.164, 0.294, 10.325]], "positions_angstrom": {"Al1": [9.37, 5.5, 9.98], "Al2": [4.65, 4.14, 8.92], "Al3": [6.24, 9.67, 0.53], "Al4": [5.31, 1.0, 8.33], "Al5": [2.15, 4.43, 6.67], "Al6": [9.16, 10.41, 7.39], "Al7": [10.15, 7.38, 1.06], "Al8": [6.72, 7.25, 6.27], "Al9": [5.57, 5.66, 3.26], "Al10": [0.75, 8.6, 6.04], "Al11": [1.83, 10.7, 7.97], "Al12": [3.55, 9.36, 9.43], "Al13": [1.16, 7.33, 8.89], "Al14": [2.05, 1.73, 5.33], "Al15": [7.47, 1.43, 6.8], "Al16": [10.28, 11.08, 3.56], "Al17": [8.65, 8.2, 3.78], "Al18": [3.04, 5.98, 4.01], "Al19": [4.0, 6.62, 7.93], "Al20": [2.92, 0.42, 2.65], "Al21": [7.67, 2.97, 0.29], "Al22": [0.22, 1.63, 0.87], "Al23": [8.01, 4.48, 5.14], "Al24": [8.55, 0.62, 9.44], "Al25": [1.61, 8.7, 3.57], "Al26": [1.1, 4.72, 2.21], "Al27": [7.91, 8.29, 9.04], "Al28": [9.87, 2.8, 3.22], "Al29": [7.86, 5.78, 2.03], "Al30": [0.35, 6.05, 4.68], "Al31": [4.38, 8.55, 2.34], "Al32": [7.7, 0.39, 2.15], "Al33": [0.78, 10.07, 10.88], "Al34": [10.03, 5.36, 7.37], "Al35": [4.69, 3.72, 5.64], "Al36": [6.99, 10.04, 4.84], "Al37": [2.98, 2.4, 10.17], "Al38": [3.97, 9.02, 6.15], "Al39": [5.11, 0.81, 4.88], "Al40": [5.52, 6.89, 0.17], "Al41": [7.06, 4.31, 7.69], "Al42": [6.58, 2.65, 3.2], "Al43": [0.52, 2.28, 8.1], "O44": [4.55, 5.19, 4.71], "O45": [7.18, 8.22, 4.81], "O46": [6.41, 8.48, 9.95], "O47": [0.77, 9.97, 4.61], "O48": [6.97, 5.53, 6.29], "O49": [1.69, 1.3, 7.05], "O50": [0.57, 3.09, 1.83], "O51": [8.92, 2.34, 10.09], "O52": [8.6, 4.95, 8.4], "O53": [5.81, 9.51, 2.21], "O54": [10.44, 4.52, 3.46], "O55": [5.61, 1.06, 6.58], "O56": [8.2, 3.13, 3.87], "O57": [7.76, 3.13, 6.46], "O58": [5.17, 9.98, 5.28], "O59": [2.89, 7.78, 8.69], "O60": [2.81, 4.63, 2.67], "O61": [3.76, 3.77, 0.11], "O62": [8.71, 7.18, 10.12], "O63": [7.9, 10.87, 6.22], "O64": [0.64, 3.85, 7.33], "O65": [8.39, 4.48, 0.94], "O66": [7.63, 10.67, 0.83], "O67": [3.2, 5.08, 7.87], "O68": [5.5, 3.97, 2.48], "O69": [1.29, 2.3, 9.73], "O70": [0.74, 8.18, -0.24], "O71": [4.92, 7.58, 6.72], "O72": [1.93, 5.6, 5.42], "O73": [5.42, 2.56, 4.56], "O74": [4.33, 7.06, 3.25], "O75": [9.32, 1.2, 2.35], "O76": [6.41, 3.8, 9.38], "O77": [3.05, 9.62, 2.83], "O78": [6.94, 1.99, 1.59], "O79": [3.31, 0.85, 4.36], "O80": [7.06, 1.18, 8.53], "O81": [4.19, 8.06, 0.6], "O82": [9.46, 1.14, 7.66], "O83": [2.98, 3.16, 5.77], "O84": [8.5, 10.0, 3.59], "O85": [2.47, 8.45, 5.41], "O86": [6.21, 6.28, 1.62], "O87": [0.34, 5.85, 1.19], "O88": [2.14, 10.47, 9.74], "O89": [10.05, 7.63, 4.68], "O90": [1.61, 6.89, 3.4], "O91": [10.93, 8.78, 1.91], "O92": [3.58, 1.74, 1.61], "O93": [5.32, 3.91, 7.24], "O94": [10.02, 11.2, 10.48], "O95": [4.12, 2.17, 8.88], "O96": [3.39, 10.0, 7.56], "O97": [0.5, 5.73, 9.14], "O98": [4.87, 10.58, 9.69], "O99": [1.16, 11.48, 2.37], "O100": [6.63, 0.63, 3.67], "O101": [5.1, 6.08, 9.18], "O102": [7.79, 7.94, 7.4], "O103": [0.53, 7.24, 7.24], "O104": [0.4, 9.88, 7.29], "O105": [7.31, 5.49, 3.72], "O106": [0.53, 1.77, 4.43], "O107": [8.49, 9.93, 8.92], "O108": [8.81, 7.24, 2.33], "O109": [9.52, 5.26, 5.68], "Yb110": [3.95, 3.55, 1.84]}}, "gap_in_hse06_ev": 5.28, "gap_in_r2scan_ev": 4.16, "levels": [{"charges": "+1/0", "above_valence_edge_in_hse06_ev": 0.03, "below_conduction_edge_in_hse06_ev": 5.25, "above_valence_edge_in_r2scan_ev": -0.24, "notes_on_hse06": ["Here the spin changes on the atoms beside the Yb, and hardly on the Yb itself."]}, {"charges": "0/−1", "above_valence_edge_in_hse06_ev": 4.37, "below_conduction_edge_in_hse06_ev": 0.91, "above_valence_edge_in_r2scan_ev": 3.04}], "vertical_levels": [{"from_charge": "+1", "to_charge": "0", "above_valence_edge_in_hse06_ev": 1.72, "below_conduction_edge_in_hse06_ev": 3.55}, {"from_charge": "0", "to_charge": "−1", "above_valence_edge_in_hse06_ev": 5.58, "below_conduction_edge_in_hse06_ev": -0.3, "notes_on_hse06": ["Here it lies within the conduction band."]}, {"from_charge": "−1", "to_charge": "0", "above_valence_edge_in_hse06_ev": 3.07, "below_conduction_edge_in_hse06_ev": 2.2}], "states_in_hse06": [{"charge": "+1", "unpaired_electrons": 2, "carriers": "on or beside the defect", "lowest_of_the_charges_tried_at_fermi_levels": "below 0.03 eV", "formation_energy_in_r2scan_ev": 0.73, "correction_included_in_hse06_ev": 0.49, "bonds_of_the_added_Yb": "O at 2.06, O at 2.08, O at 2.14, O at 2.17, O at 2.56 Å", "atoms_with_most_spin": [{"atom": "Yb110", "spin": 0.98}, {"atom": "O68", "spin": 0.72, "from_the_added_atom_angstrom": 2.1, "bonds": "Al at 1.89, Al at 1.97, Yb at 2.14 Å"}, {"atom": "O86", "spin": 0.13, "from_the_added_atom_angstrom": 3.8, "bonds": "Al at 1.75, Al at 1.80, Al at 1.87 Å"}, {"atom": "O73", "spin": 0.12, "from_the_added_atom_angstrom": 2.6, "bonds": "Al at 1.82, Al at 1.82, Al at 1.91, Yb at 2.56 Å"}], "other_minima": [{"uncorrected_energy_over_this_in_hse06_ev": -0.36, "unpaired_electrons": 2, "carriers": "some trapped elsewhere in the film"}], "unpaired_electrons_tried_in_either_method": [2], "starts": {"HSE06": 3, "r²SCAN": 9}, "failed_starts_in_either_method": {"It passed its time limit.": 1}, "largest_force_ev_per_angstrom": 0.043, "relaxed_positions_of_atoms_that_moved_over_0.15_angstrom": {"Al9": [5.68, 5.85, 3.42], "Al20": [2.83, 0.25, 2.57], "Al37": [3.02, 2.21, 10.05], "Al42": [6.8, 2.55, 3.27], "O55": [5.63, 1.18, 6.42], "O60": [2.76, 4.79, 2.72], "O61": [3.85, 3.55, 0.12], "O68": [5.81, 4.13, 2.65], "O73": [5.29, 2.63, 4.27], "O79": [3.3, 0.9, 4.22], "O92": [3.58, 1.23, 1.34], "O95": [4.11, 2.1, 8.71], "O105": [7.44, 5.66, 3.79], "Yb110": [3.95, 3.2, 2.17]}}, {"charge": "0", "unpaired_electrons": 1, "carriers": "on or beside the defect", "lowest_of_the_charges_tried_at_fermi_levels": "above 0.03 eV and below 4.37 eV", "formation_energy_in_r2scan_ev": 0.5, "bonds_of_the_added_Yb": "O at 2.06, O at 2.07, O at 2.10, O at 2.21, O at 2.57 Å", "atoms_with_most_spin": [{"atom": "Yb110", "spin": 0.99}], "unpaired_electrons_tried_in_either_method": [1], "starts": {"HSE06": 1, "r²SCAN": 9}, "largest_force_ev_per_angstrom": 0.031, "relaxed_positions_of_atoms_that_moved_over_0.15_angstrom": {"Al9": [5.66, 5.77, 3.34], "Al20": [2.85, 0.26, 2.58], "Al37": [3.01, 2.24, 10.08], "Al42": [6.73, 2.68, 3.23], "O60": [2.76, 4.76, 2.72], "O61": [3.83, 3.58, 0.09], "O68": [5.91, 4.15, 2.52], "O73": [5.27, 2.56, 4.32], "O86": [6.24, 6.44, 1.68], "O92": [3.6, 1.27, 1.37], "O95": [4.1, 2.11, 8.72], "O105": [7.42, 5.67, 3.81], "Yb110": [4.08, 3.27, 2.15]}}, {"charge": "−1", "unpaired_electrons": 0, "carriers": "on or beside the defect", "lowest_of_the_charges_tried_at_fermi_levels": "above 4.37 eV", "formation_energy_in_r2scan_ev": 3.54, "correction_included_in_hse06_ev": -0.03, "bonds_of_the_added_Yb": "O at 2.17, O at 2.21, O at 2.24, O at 2.33, O at 2.62 Å", "unpaired_electrons_tried_in_either_method": [0], "starts": {"HSE06": 1, "r²SCAN": 10}, "largest_force_ev_per_angstrom": 0.044, "relaxed_positions_of_atoms_that_moved_over_0.15_angstrom": {"Al9": [5.65, 5.82, 3.39], "Al17": [8.55, 8.08, 3.77], "Al20": [2.87, 0.3, 2.54], "Al29": [7.74, 5.64, 2.11], "Al37": [3.02, 2.26, 10.07], "Al42": [6.76, 2.71, 3.24], "O56": [8.29, 3.22, 3.94], "O60": [2.74, 4.83, 2.71], "O61": [3.78, 3.61, -0.01], "O68": [6.14, 4.25, 2.56], "O73": [5.34, 2.59, 4.36], "O74": [4.35, 7.15, 3.39], "O86": [6.21, 6.5, 1.73], "O92": [3.61, 1.2, 1.28], "O95": [4.08, 2.07, 8.69], "O105": [7.43, 5.78, 3.92], "Yb110": [4.16, 3.29, 2.14]}}]}